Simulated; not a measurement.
{"property": "migration barrier, by several methods", "host": "Cu2O", "host_structure": "cuprite", "defect": "interstitial N", "charge": -1, "unpaired_electrons": 0, "definition": "The highest point of the lowest path that was found on which the guest can travel without end in at least one direction, counted from the defect's lowest form (a form is a relaxed local minimum), at a fixed charge and spin. As for diffusion in equilibrium, the path needn't pass through that form, though a guest that starts there has to get out of it first. The guest may take a host atom's site while that atom stays beside it (within 3.3 Å for the lowest form, unless the path has a lower one, and about 4.7 Å on the way, or 0.3 Å more in the larger cell). It leaves out the energy to form the defect, and any trapping at others. That path is r²SCAN's, for travel in all three dimensions. A rough first look in r²SCAN tried the charges +3, +1, −1 and −3, and set aside +3 and −3, for which it had no lowest form that held its carriers. This one was taken as the lowest of the rest over part of the gap. It needn't be the stable one at a given Fermi level.", "in_every_method": "The structures are r²SCAN's, in fixed supercells on the host's r²SCAN lattice, and the other methods' values are at those. A method shares the doubts of those that it builds on. There is no zero-point, thermal or spin–orbit term, and the two functionals have no added dispersion term. The values are for supercells with no spin polarisation, and a state with opposite moments on two parts of the defect can be lower. A charged cell has a uniform background, and no correction, which would nearly cancel in a barrier.", "check_against_measurements": "The only measured barriers of interstitials in oxides were of H, Li and He in TiO₂, SnO₂ and In₂O₃. The methods agreed far better with each other than with those. The search can miss a lower form or path, which no later method would mend, and a measured barrier can include trapping or be along a harder direction.", "methods": [{"method": "r²SCAN", "program": "dft", "how": "Plane-wave PAW DFT, on the host's r²SCAN lattice, with the supercell fixed and all atoms free. Forms were relaxed from many starts and joined by climbing-image elastic bands, in r²SCAN at 420 eV, in 96 sites with one mean-value k-point. The search then went on from its low forms and hops in 192 sites with one mean-value k-point. In all it took 306 relaxations and 266 bands in r²SCAN. r²SCAN's barrier is from single points on the deciding structures, at 520 eV with 2×2×2 k-points. Those runs were made earlier, and aren't among the times below.", "known_error": "It missed 5 measured barriers in oxides by 0.42 eV on average (at worst 1.16 too low).", "doubts": ["Some of these results are doubtful; see the notes after them."], "barrier_eV": 1.2, "notes_on_the_results": {"doubts": ["At the lowest form the closed shell isn't the lowest electronic state. With opposite spins free to part, and no net moment, a single point is lower in HSE06, on r²SCAN's structure in the smaller cell, by 0.23 eV; in HSE06, at its own lowest form in the smaller cell, by 0.23 eV. At the highest saddle the closed shell isn't the lowest electronic state. With opposite spins free to part, and no net moment, a single point is lower in HSE06, on r²SCAN's structure in the smaller cell, by 0.17 eV; in HSE06, at its own highest saddle in the smaller cell, by 0.17 eV. The barrier as calculated is the closed shell's, and the falls at the two places would partly cancel in it. That was in the earlier runs, in which HSE06 also relaxed the structures.", "In HSE06 the form with 2 unpaired electrons is 0.26 eV lower, and its own barrier is 1.32 eV. That was in the earlier runs, in which HSE06 also relaxed the structures."]}}, {"method": "HSE06", "program": "dft", "how": "r²SCAN's value, plus the change from r²SCAN to HSE06 in self-consistent single points, in 96 sites at 520 eV with one mean-value k-point.", "known_error": "It missed 5 measured barriers in oxides by 0.44 eV on average (at worst 1.17 too low).", "barrier_eV": 1.19}, {"method": "RPA+ on r²SCAN's orbitals", "program": "dft", "how": "r²SCAN's value, plus the change from r²SCAN to exact exchange with random-phase correlation and a local short-range correction, evaluated once on r²SCAN's orbitals. That is for the whole cell of 96 sites at 500 eV, without the cores' correlation, at the one k-point (½, ½, 0).", "known_error": "It missed 5 measured barriers in oxides by 0.47 eV on average (at worst 1.16 too low). Another k-point moved its change by up to 0.24 eV in a test with a small gap, and by 0.03 or less in four others.", "doubts": ["Some of these results are doubtful; see the notes after them."], "barrier_eV": 1.43, "each_run_with_its_scf": ["49.5 minutes on 60 vCPUs, with 47 GiB", "78.3 minutes on 60 vCPUs, with 48 GiB"], "notes_on_the_results": {"doubts": ["r²SCAN's gap at that k-point is only 0.48 eV in one structure, and the RPA is unsure at small gaps."]}}, {"method": "RPA+ on HSE06's orbitals", "program": "dft", "how": "HSE06's value, plus the change from HSE06 to exact exchange with random-phase correlation and a local short-range correction, evaluated once on HSE06's orbitals. That is for the whole cell of 96 sites at 500 eV, without the cores' correlation, at the one k-point (½, ½, 0).", "known_error": "It missed 5 measured barriers in oxides by 0.47 eV on average (at worst 1.16 too low). Other k-points moved its change by up to 0.05 eV in five hops in Si and Ge.", "barrier_eV": 1.33, "each_run_with_its_scf": ["96.8 minutes on 60 vCPUs, with 64 GiB", "51.4 minutes on 60 vCPUs, with 64 GiB"]}, {"method": "CCSD(T) embedded in RPA+", "program": "dft", "how": "The value in RPA+ on HSE06's orbitals, plus the change when coupled cluster with singles, doubles and perturbative triples replaces it for a region around the defect, in the same cell and at the same k-point. It keeps about 8 to 11 virtual natural orbitals for each occupied one, with an MP2 correction for more. The rest of the crystal stays in RPA+.", "known_error": "It missed 5 measured barriers in oxides by 0.46 eV on average (at worst 1.13 too low). A larger region or more virtual orbitals moved it by up to 0.03 eV in five simple closed-shell hops.", "why_null": "It wasn't run, since a region of whole shells, with all the nearest neighbours of the atoms that change, would have over about 48 occupied orbitals, the limit that was set for these machines' memory.", "barrier_eV": null}], "structures": {"about": "r²SCAN's places in the smaller cell, in Å, of the atoms near the change, at the minimum and then at the saddle, where like atoms are paired by nearness. The saddle needn't lie beside the minimum, so the arrows needn't show a single hop, and an atom's periodic image may be nearer to the guest than the place that is shown.", "unit_cell_ang": [[4.246, 0.0, 0.0], [0.0, 4.246, 0.0], [0.0, 0.0, 4.246]], "supercell_ang": [[8.491, 0.0, 8.491], [0.0, 8.491, 8.491], [-8.491, 0.0, 8.491]], "atoms": ["N 0.00 0.00 0.00 → 0.16 0.55 1.16", "O -0.02 0.06 -2.62 → -0.49 0.45 -1.45", "Cu -1.06 -1.04 2.72 → -0.98 -0.78 1.68", "Cu -1.11 1.16 0.78 → -1.19 1.23 0.04", "Cu -0.97 -0.94 -1.25 → -1.30 -1.07 -1.92", "Cu 1.16 -1.12 0.76 → 1.35 -0.77 0.78", "O -2.04 -1.99 -2.49 → -2.31 -2.34 -2.75", "O -2.12 -2.09 1.65 → -2.25 -2.14 1.61", "O 0.01 0.03 3.77 → 0.03 -0.06 3.81", "Cu 0.96 0.98 -1.23 → 1.25 1.05 -1.56", "O -2.24 2.29 1.70 → -2.12 2.21 1.41", "Cu 1.08 1.10 2.72 → 1.06 1.10 2.78", "Cu -1.03 1.06 -3.99 → -1.11 1.15 -3.79", "Cu 1.02 -0.98 -3.96 → 1.01 -0.98 -3.68", "O 0.01 0.04 -5.20 → -0.01 0.05 -4.80", "Cu -3.11 -1.00 0.53 → -3.29 -1.08 0.50", "Cu -1.08 3.17 -1.67 → -1.11 3.27 -1.69", "Cu -3.14 1.12 -1.67 → -3.25 1.19 -1.69", "Cu -1.04 -3.09 0.53 → -1.19 -3.22 0.56", "Cu -3.11 -1.01 -3.62 → -3.28 -1.13 -3.76", "O 2.13 2.16 1.64 → 2.19 2.23 1.76", "O -2.08 2.12 -2.80 → -2.20 2.26 -2.79", "Cu -3.21 3.26 0.48 → -3.18 3.26 0.38", "Cu 1.04 3.15 0.53 → 1.12 3.19 0.58", "O 2.03 2.08 -2.44 → 2.27 2.21 -2.64", "Cu -1.06 -3.05 -3.62 → -1.14 -3.30 -3.78", "Cu -1.13 3.33 2.73 → -1.08 3.22 2.54", "Cu -3.29 1.19 2.73 → -3.15 1.18 2.53", "Cu -1.04 -3.18 4.74 → -0.99 -3.15 4.77", "O 2.07 -2.03 -2.76 → 2.00 -1.94 -2.46", "Cu -3.24 -0.98 4.73 → -3.14 -0.95 4.73", "Cu -3.15 -3.11 -1.55 → -3.29 -3.26 -1.52", "Cu -1.06 1.09 4.82 → -1.00 1.04 4.81", "Cu 1.07 -3.10 -1.65 → 0.94 -3.08 -1.50", "Cu 1.07 -1.03 4.84 → 1.10 -1.06 4.85", "Cu -3.20 -3.15 2.67 → -3.29 -3.05 2.78", "Cu 1.15 -3.26 2.74 → 1.21 -3.20 2.64", "Cu 3.13 1.08 0.53 → 3.19 1.18 0.59", "O -0.03 4.20 -0.56 → 0.02 4.18 -0.54"]}, "run_times": ["r²SCAN single point, in the DFT code, 2 runs (97 atoms): 14 to 15 s each on 16 vCPUs (AMD EPYC).", "HSE06 single point, in the DFT code, 2 runs (97 atoms): 144 to 182 s each on 16 vCPUs (AMD EPYC, Intel Xeon).", "RPA+ single point on r²SCAN's orbitals, in the DFT code, 2 runs (97 atoms): 2,970 to 4,697 s each on 60 vCPUs (AMD EPYC, Intel Xeon).", "RPA+ single point on HSE06's orbitals, in the DFT code, 2 runs (97 atoms): 3,086 to 5,806 s each on 60 vCPUs (AMD EPYC)."]}